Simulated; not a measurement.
{"formula": "Sr3Ni4Cu2P6", "space_group": "Immm", "property": "Bader charges", "method": {"name": "r²SCAN, with Bader's analysis of the density", "program": "our DFT code", "known_error": "In our tests on over 100 crystals, our DFT code's and VASP's mean charges of an element differed by 0.01 e in the median, and by about 0.3 e at most, in perchlorates, where our DFT code's match a calculation with all the electrons."}, "notes": ["Sites are numbered by element in the order of the structure's list, and are given only where an element's atoms differ by 0.05 e or more.", "A Bader charge is not an oxidation state: in a salt it's usually smaller, and in an alloy it also counts how the atoms share the space.", "Our own script averages the atoms' charges, and gives any maximum of the density on a bond between two like atoms of a non-metal or metalloid to those atoms.", "Electrons between the atoms, as in an electride, count as an atom's unless the density has a maximum there."], "structure": {"cell": {"a": 3.938, "b": 10.653, "c": 11.857}, "sites": [["Sr", "2a", 0, 0, 0], ["Sr", "4i", 0, 0, 0.3161], ["Ni", "8l", 0, 0.2615, 0.1559], ["Cu", "4h", 0, 0.2314, 0.5], ["P", "4g", 0, 0.39, 0], ["P", "8l", 0, 0.3412, 0.332]], "relaxed_in": "r²SCAN", "starting_structure": "a calculated one, made by putting other elements into a structure from the Materials Project or the Crystallography Open Database and relaxing it with the learned potential PET-OMat"}, "values": {"mean_charges_e": {"Sr": 1.41, "Ni": 0.06, "Cu": 0.22, "P": -0.82}, "charges_of_unlike_sites_e": {"P1": -0.73, "P2": -0.86}, "mean_basin_volumes_Å3": {"Sr": 17.4, "Ni": 12.5, "Cu": 12.2, "P": 20.3}}, "ground_state": {"method": "r²SCAN", "program": "our DFT code", "energy_above_hull_meV_per_atom": 45, "magnetic_order": "none"}, "run_times": {"this_property": ["Our DFT code, r²SCAN single point with Bader charges (15 atoms, 375 k-points): 18 s on 16 vCPUs (AMD EPYC)."]}}